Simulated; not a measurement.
{"formula": "TiB", "space_group": "Pnma", "property": "relaxed structure and ground state", "method": {"name": "PBE+D3", "program": "dft", "in_general": "The crystal is relaxed with density functional theory in a plane-wave PAW code, using PBE+D3, with spin. That is PBE, a GGA functional, with the D3(BJ) correction for dispersion forces. DFT starts from a learned potential's guess (PET-MAD or PET-OMat) where that lies near the starting structure, and from the starting structure too where the guess goes far. A few collinear magnetic orders are tried wherever a moment survives, and the relaxation keeps the starting symmetry unless such an order lowers it. All this is at 0 K, for perfectly ordered crystals, without zero-point energy, spin–orbit coupling or a Hubbard U."}, "structure": {"cell": {"a": 6.041, "b": 3.021, "c": 4.51}, "sites": [["Ti", "4c", 0.1771, 0.25, 0.1214], ["B", "4c", 0.0303, 0.25, 0.6]], "relaxed_in": "PBE+D3", "starting_structure": "a measured one from the Crystallography Open Database", "before_relaxation": {"space_group": "Pnma", "cell": {"a": 6.12, "b": 3.06, "c": 4.56}, "sites": [["Ti", "4c", 0.177, 0.25, 0.123], ["B", "4c", 0.029, 0.25, 0.603]]}}, "values": {"volume_Å3_per_atom": 10.29, "density_g_per_cm3": 4.74, "formation_energy_eV_per_atom": -0.897, "band_gap_eV": 0.0, "magnetic_order": "none"}, "measured": ["Measured at an unlisted temperature: a = 6.120 Å, b = 3.060 Å and c = 4.560 Å (Wyckoff, Crystal Structures, volume 1, 1963; COD 9008946). The relaxed volume is 3.6% smaller. In the measured cell, the relaxed fractional coordinates put every atom within 0.02 Å of its measured place."], "notes_on_the_results": {"notes": ["Relaxed TiB: space group Pnma, 8 atoms in the primitive cell, 10.29 Å³ per atom, 4.74 g/cm³", "Neighbours: Ti has 7 B (5 at 2.33, 1 at 2.36 and 1 at 2.51 Å) and 10 Ti at 2.84 to 3.24 Å. B has 2 B at 1.80 Å (114° apart) and 7 Ti (5 at 2.33, 1 at 2.36 and 1 at 2.51 Å).", "Formation energy: −0.897 eV per atom, from ω-Ti (space group P6/mmm; PBE+D3 puts this form 15 meV per atom lower than hcp Ti) and α-rhombohedral B (space group R-3m).", "Magnetism: no moments. No lower state came from starting with parallel spins.", "Band gap (PBE+D3): none, so it is a metal. The density of states at the Fermi level, averaged over about 0.1 eV, is 0.48 per eV per atom."]}, "run_times": {"this_calculation": ["PBE+D3 single point, 5 runs (8 atoms): from 4 s to 8 s (both of those: 360 k-points, spin-polarised, light settings) on 4 vCPUs (AMD EPYC), summing to 28 s.", "PBE+D3 relaxation (8 atoms, 432 k-points, 7 steps): 7 s on 4 vCPUs (AMD EPYC).", "PBE+D3 single point with band energies (8 atoms, 540 k-points, bands at 438 k-points): 7 s on 4 vCPUs (AMD EPYC).", "s-dftd3, D3 dispersion energies at several volumes (8 atoms): 1 s on 4 vCPUs (Intel Xeon).", "Together these used 2.9 vCPU-minutes."]}}